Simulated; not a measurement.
{"formula": "La2Pd4Al3", "space_group": "Cmce", "property": "orbital make-up of the electronic states", "method": {"name": "r²SCAN, with Löwdin's projections of the states", "program": "our DFT code", "known_error": "In our tests on 61 crystals, our DFT code and VASP agreed within 0.05 eV on a centre and 1 point on a share nine times in ten, but another choice of orbitals often changes a share by 10 to 60% of itself, and typically moves a centre by 0.1 eV, or by 0.3 for an early metal's d and 0.7 for a metal's p."}, "notes": ["Our DFT code projects the states on free atoms' orbitals, made orthogonal by Löwdin's method, and our own script averages over energy, so counts and shares are approximate.", "A shell's centre is the mean energy of the middle 80% of its filled states, over all its element's atoms, and its marks are the means around their 10% and 90% points. Its count includes its share of the bonds, so a formally empty shell has one too.", "Energies are from the Fermi level, and states are counted down to −12 eV, or −17 for La 5d and Al 3p. A shell may have gaps between its marks, so its centre is a mean and needn't be a level. Weight in a distant band can pull a mark far out, and the centre too.", "Densities of states are of both spins, and are converged to about 5%, except beside narrow peaks and in dips. Those at the Fermi level are averaged over about 0.1 eV, so beside a steep edge they take in its tail.", "The rest of the states lies in shells that aren't named, such as most elements' outer s, or in no orbital, as between the atoms. Most metals' empty p shells aren't projected on, so their neighbours' counts and shares take in part of that weight.", "The d shell of La is wide enough to take in part of the neighbours' states, so its weight in the filled states and at the Fermi level can be too high.", "The f shell of La is empty in the free atom, so its count is mixed in from other states, and its weight in the filled states and at the Fermi level depends much on the projection."], "structure": {"cell": {"a": 5.771, "b": 16.048, "c": 7.498}, "sites": [["La", "8f", 0, 0.1072, 0.4175], ["Pd", "8e", 0.25, 0.432, 0.25], ["Pd", "8f", 0, 0.1826, 0.0172], ["Al", "4a", 0, 0, 0], ["Al", "8e", 0.25, 0.2694, 0.25]], "relaxed_in": "r²SCAN", "starting_structure": "a calculated one from the Alexandria database"}, "values": {"filled_shells": {"La 5d": {"electrons_per_atom": 2.2, "centre_eV": -2.62, "lower_mark_eV": -5.8, "upper_mark_eV": -0.3}, "La 4f": {"electrons_per_atom": 0.2, "centre_eV": -2.21, "lower_mark_eV": -4.5, "upper_mark_eV": -0.2}, "Pd 4d": {"electrons_per_atom": 9.3, "centre_eV": -3.61, "lower_mark_eV": -4.8, "upper_mark_eV": -2.4}, "Al 3p": {"electrons_per_atom": 2.1, "centre_eV": -2.84, "lower_mark_eV": -5.8, "upper_mark_eV": -0.4}}, "states_at_the_fermi_level_per_eV_per_atom": 0.63, "mean_states_per_eV_per_atom_in_ranges_from_the_fermi_level": {"−1.5 to 0 eV": 0.45, "−0.3 to 0 eV": 0.58, "0 to 0.3 eV": 0.54, "0 to 1.5 eV": 0.56}, "shares_at_the_fermi_level_percent": {"La 5d": 32, "Al 3p": 32, "Pd 4d": 20, "La 4f": 3, "the rest": 13}, "states_at_the_fermi_level_per_eV_per_atom_of_its_element": {"La 5d": 0.91, "La 4f": 0.095, "Pd 4d": 0.28, "Al 3p": 0.6}}, "ground_state": {"method": "r²SCAN", "program": "our DFT code", "energy_above_hull_meV_per_atom": 30, "magnetic_order": "none"}, "notes_on_the_results": {"notes": ["Within 1.5 eV of the Fermi level the density of states, per eV and atom and averaged over about 0.1 eV, is highest (0.81) at +1.45 eV. Within 1.5 eV of the Fermi level it is lowest (0.34) at the lower end of that range."]}, "run_times": {"this_property": ["Our DFT code, r²SCAN single point with density of states (18 atoms, 245 k-points, 1,296-point k-mesh for the density of states): 51 s on 16 vCPUs (AMD EPYC)."]}}